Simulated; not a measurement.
{"property": "hyperfine couplings of a paramagnetic defect, as ESR and ENDOR would see them", "host": "4H-SiC", "formula": "SiC", "defect": "vanadium (V, which isn't a vacancy) on a site of Si next to a vacancy of C", "symbol": "V_Si–v_C", "charge": -2, "spin_S": "1/2", "lies_on": "the hexagonal site of C and the quasi-cubic site of Si", "method": "Every coupling is calculated by DFT, and not measured, in the plane-wave PAW program VASP 6.6.1 (a patched build), with the tensors as in Szász, Hornos, Marsman and Gali (Phys. Rev. B 88, 075202). Each is under its method's name: the screened hybrid HSE06; DD-PBE0, an unscreened hybrid with a share of 1/ε∞ = 0.151 of exact exchange (with ε∞ from r²SCAN in our DFT code); the meta-GGA r²SCAN; or the GGA PBEsol. With less exact exchange a trapped carrier tends to spread further. The cell has 160 sites, on r²SCAN's lattice from our DFT code, with the Γ point alone, a cutoff of 400 eV and the PAW files C, Si_GW and V_pv. The starting structure and the spin came from an earlier search over sites, shapes and spins, in r²SCAN and HSE06 in our DFT code. HSE06 relaxed it at that spin, aiming at forces under 0.05 eV/Å. Each method was then made self-consistent at that one structure and spin, from HSE06's orbitals. To show the one k-point's error, which is probably smaller in the hybrids, PBEsol was also run on a 2×2×2 Monkhorst–Pack mesh. The contact term includes VASP's perturbative term for the core's polarisation at C and V, which VASP finds with a GGA's potential in every method. It leaves out the frozen core's polarisation at Si. The calculation is scalar-relativistic, with no spin–orbit coupling, and so has no g shift and no orbital term. It has no vibrations either. Nuclear spins, moments and abundances are from EasySpin's table, after Stone (IAEA INDC(NDS)-0658 and 0650). For V the quadrupole moment is from Stone's later table (INDC(NDS)-0833).", "lab_check": "For transition-metal guests' own nuclei, the method missed its check against 28 measured couplings: HSE06's median error in a coupling's size was 39%, with 8 within 30%. DD-PBE0's was 39%, r²SCAN's 51% and PBEsol's 48%. Even the 16 d³ and d⁵ ions of V to Fe, which have little orbital moment, were all too small in size in HSE06, by 30 to 57%. The 5 d⁷ and d⁸ ions of Co, Ni and Cu, whose orbital term is left out, were all too large, by 15 to 216%. For nuclei other than transition-metal guests' own, the method passed its check against 73 measured couplings of 45 centres: HSE06's median error in a coupling's size was 7%, with 65 within 30%. DD-PBE0's was 7%, r²SCAN's 10% and PBEsol's 19%. HSE06's median error in 16 measured quadrupole couplings' sizes was 8%, and 58 of 71 centres had the point group of their source's model. Signs weren't checked, and many of the measured values were read from abstracts or from others' tables. Another 8 measured centres have no finished calculation.", "known_error": "In tests in HSE06 on a few centres, the largest coupling of the atom with the most spin changed by up to 7% in a cell twice as large (5 centres, in SiC, AlN, Si₃N₄ and HfO₂), by up to 3% with a higher cutoff and finer grids (9 centres), and by under 1% when relaxed further (10). In the first two of those tests, weaker couplings changed by up to 11% and 6%. All of those were at the Γ point. For five more centres in smaller cells of InGaZnO₄, In₂O₃ and ZnO, three of them at a mean-value point, the higher cutoff and finer grids changed none by over 4%. In narrower gaps the spin reaches further, and the errors are larger: for Se⁺ in Si, in PBEsol, 512 sites on a mesh changed the nearest Si's coupling by about 20%, and a weaker one by over a factor of two. Each PAW file was tested on a few small radicals or free ions, against all-electron X2C in PySCF in the same functional, with the coupling's operator by our own code. Each isotope below has VASP's error in a for the worst test with s-like spin, and for the worst with pure p or d spin, whose a comes from polarisation alone, where there was such a test. Those errors are percentages of the all-electron HSE06 value, and a positive one lies on the side away from zero. With p or d spin, much of r²SCAN's and PBEsol's difference from HSE06 in a is this error in the core's treatment, so b and the atoms' spins compare the functionals more fairly. The field gradients weren't tested in that way. Quadrupole couplings of B, Zn, Ga, Ge and In may be somewhat off. Searching 61 defects again, with three times the random moves, found a lower state at 7 of their 183 stable charges (4%).", "definitions": "Couplings are for H = S·A·I, with the state's whole spin S, and include the sign of the isotope's magnetic moment. The isotropic part a is the contact term. The axial part b is half of the dipolar principal value of largest size, so an axial tensor has a + 2b along its axis and a − b across it. At g = 2, 28.0 MHz splits a line by 1 mT. Vzz is the electric field gradient's principal value of largest size, and η is |Vxx − Vyy|/|Vzz|. In the methods other than HSE06, b and Vzz are from the principal values whose axes lie nearest to HSE06's. An atom's spin is the net spin, in electrons, of all the space that is nearer to it than to any other atom, so a vacancy's is shared among its neighbours. The parts by angular momentum are those within its PAW sphere, which misses much of a diffuse orbital and can take in some of a neighbour's. Places are in Å from the defect's middle. They and the axes are in the Cartesian frame of the primitive cell below. A small v is a vacancy.", "notes": ["Spin lies in the d shell of V. Except in high-spin d⁵ and octahedral d³, the missing orbital term can change its couplings by up to a factor of three, or even their sign."], "structure_in_HSE06": {"in_words": "One V lies 0.55 Å from a 4-fold site of Si, with 3 C at 2.12 to 2.26 Å and 3 Si at 2.49 to 2.59 Å. A 4-fold site of C is empty, 1.38 Å from the V.", "atoms_as_element_x_y_z_spin": ["V 0.00 0.67 0.14 1.20", "Si -1.49 -1.41 0.50 -0.05", "Si 1.49 -1.41 0.50 -0.05", "Si 0.00 -0.64 -1.98 -0.07", "C 1.63 1.99 -0.19 0.00", "C -1.63 2.00 -0.19 0.00", "C 0.00 1.04 2.37 0.00"]}, "spin_on_all_atoms_by_element": {"HSE06": {"C": -0.04, "Si": -0.16, "V": 1.2}, "DD-PBE0": {"C": -0.01, "Si": -0.09, "V": 1.1}, "r²SCAN": {"C": 0.0, "Si": -0.11, "V": 1.11}, "PBEsol": {"C": 0.04, "Si": 0.02, "V": 0.94}, "PBEsol on the mesh": {"C": 0.04, "Si": 0.02, "V": 0.94}}, "isotopes": {"⁵¹V": {"I": "7/2", "γ/2π_MHz/T": 11.213, "Q_barn": -0.052, "natural_abundance_percent": 99.75, "tests_on_radicals": {"with pure d spin": {"all_electron_a_in_HSE06_MHz": -278, "VASP's_error_percent": {"HSE06": 1, "PBEsol": 5}}}}, "²⁹Si": {"I": "1/2", "γ/2π_MHz/T": -8.465, "natural_abundance_percent": 4.6832, "tests_on_radicals": {"with s-like spin": {"all_electron_a_in_HSE06_MHz": -416, "VASP's_error_percent": {"HSE06": 1, "r²SCAN": -5, "PBEsol": 2}}, "with pure p spin": {"all_electron_a_in_HSE06_MHz": -145, "VASP's_error_percent": {"HSE06": 3, "r²SCAN": -15, "PBEsol": 8}}, "VASP's_error_in_b_in_HSE06_percent": -1}}, "¹³C": {"I": "1/2", "γ/2π_MHz/T": 10.708, "natural_abundance_percent": 1.07, "tests_on_radicals": {"with s-like spin": {"all_electron_a_in_HSE06_MHz": 288, "VASP's_error_percent": {"HSE06": 1, "r²SCAN": 9, "PBEsol": 5}}, "with pure p spin": {"all_electron_a_in_HSE06_MHz": 83.2, "VASP's_error_percent": {"HSE06": 5, "r²SCAN": 40, "PBEsol": 19}}, "VASP's_error_in_b_in_HSE06_percent": 3}}}, "about_the_shells": "No symmetry was imposed on the runs. The approximate point group has those of the crystal's operations that keep the nearby atoms within 0.07 Å (0.2 Å in a flexible network, if its bonds match), and the main spins and their couplings within 15%, in HSE06 or on a mesh if one was run. Spins and tensors are averaged over it, since the supercell and its k-point often have less symmetry than the defect. Where they split like nuclei by more than that, the group found is too low. A shell is the nuclei of one element that lie about as far from the defect's middle and whose principal values match within about 5% of the largest, by symmetry or by chance. Its values are their mean, and its place, neighbours and axis are those of one of them. Only the defect's own atoms, those with the most spin and the most strongly coupled are given, and none that lies nearly as close to the defect's image in the next cell. The values are for one frozen structure, whose spin can be gathered on fewer atoms than ESR finds. A real centre that hops or tunnels between like distortions shows their average, and one on another of the host's sites may differ.", "approximate_point_group": "Cs", "shells": [{"nucleus": "⁵¹V", "count": 1, "role": "the defect's own and the one with the most spin in HSE06", "place_Å": "0.00 0.67 0.14", "neighbours": "3 C at 2.12 to 2.26 Å and 3 Si at 2.49 to 2.59 Å", "spin_on_each_atom": {"HSE06": 1.196, "DD-PBE0": 1.096, "r²SCAN": 1.109, "PBEsol": 0.939, "PBEsol on the mesh": 0.945}, "spin_in_its_sphere_in_HSE06": {"s": 0.01, "p": 0.01, "d": 1.115}, "isotropic_a_MHz": {"HSE06": -95.1, "DD-PBE0": -86.3, "PBEsol": -73.5, "PBEsol on the mesh": -74.0}, "core's_part_of_a_in_HSE06_MHz": -291, "axial_b_MHz": {"HSE06": -70.3, "DD-PBE0": -71.2, "r²SCAN": -62.7, "PBEsol": -67.3, "PBEsol on the mesh": -67.7}, "principal_values_in_HSE06_MHz": [-236, -31.5, -18.1], "axis_of_b_in_HSE06": "0.00 1.00 -0.05", "quadrupole_coupling_eQVzz/h_MHz": {"HSE06": 8.07, "DD-PBE0": 7.82, "r²SCAN": 7.44, "PBEsol": 7.25, "PBEsol on the mesh": 7.27}, "η_in_HSE06": 0.67}, {"nucleus": "²⁹Si", "count": 1, "place_Å": "0.00 -0.64 -1.98", "from_the_nearest_atom_with_the_most_spin_Å": 2.49, "neighbours": "3 C at 1.91 to 1.92 Å and 1 V at 2.49 Å", "spin_on_each_atom": {"HSE06": -0.069, "DD-PBE0": -0.044, "r²SCAN": -0.051, "PBEsol": -0.012, "PBEsol on the mesh": -0.013}, "spin_in_its_sphere_in_HSE06": {"s": -0.015, "p": -0.033, "d": 0.002}, "isotropic_a_MHz": {"HSE06": 135, "DD-PBE0": 100, "r²SCAN": 119, "PBEsol": 57.7, "PBEsol on the mesh": 59.2}, "axial_b_MHz": {"HSE06": 10.2, "DD-PBE0": 7.48, "r²SCAN": 8.56, "PBEsol": 4.34, "PBEsol on the mesh": 4.27}, "principal_values_in_HSE06_MHz": [156, 126, 124], "axis_of_b_in_HSE06": "0.00 0.00 1.00"}, {"nucleus": "²⁹Si", "count": 2, "place_Å": "-1.49 -1.41 0.50", "from_the_nearest_atom_with_the_most_spin_Å": 2.58, "neighbours": "3 C at 1.92 to 1.96 Å and 1 V at 2.58 Å", "spin_on_each_atom": {"HSE06": -0.048, "DD-PBE0": -0.034, "r²SCAN": -0.042, "PBEsol": -0.015, "PBEsol on the mesh": -0.015}, "spin_in_its_sphere_in_HSE06": {"s": -0.011, "p": -0.019}, "isotropic_a_MHz": {"HSE06": 99.7, "DD-PBE0": 76.6, "r²SCAN": 91.7, "PBEsol": 48.1, "PBEsol on the mesh": 47.8}, "axial_b_MHz": {"HSE06": 5.29, "DD-PBE0": 4.0, "r²SCAN": 4.86, "PBEsol": 2.55, "PBEsol on the mesh": 2.67}, "principal_values_in_HSE06_MHz": [110, 95.2, 93.7], "axis_of_b_in_HSE06": "0.86 0.44 -0.26"}, {"nucleus": "²⁹Si", "count": 2, "place_Å": "-1.56 2.00 -2.03", "from_the_nearest_atom_with_the_most_spin_Å": 2.99, "neighbours": "4 C at 1.85 to 1.90 Å", "spin_on_each_atom": {"HSE06": 0.004, "DD-PBE0": 0.005, "r²SCAN": 0.006, "PBEsol": 0.008, "PBEsol on the mesh": 0.007}, "spin_in_its_sphere_in_HSE06": {"s": 0.002, "p": 0.001, "d": 0.001}, "isotropic_a_MHz": {"HSE06": -21.2, "DD-PBE0": -23.2, "r²SCAN": -24.4, "PBEsol": -27.7, "PBEsol on the mesh": -24.4}, "axial_b_MHz": {"HSE06": -0.92, "DD-PBE0": -0.86, "r²SCAN": -0.85, "PBEsol": -0.78, "PBEsol on the mesh": -0.8}, "principal_values_in_HSE06_MHz": [-23.1, -20.6, -20.1], "axis_of_b_in_HSE06": "0.29 -0.03 0.96"}, {"nucleus": "²⁹Si", "count": 2, "place_Å": "-1.52 0.21 2.99", "from_the_nearest_atom_with_the_most_spin_Å": 3.26, "neighbours": "4 C at 1.84 to 1.92 Å", "spin_on_each_atom": {"HSE06": 0.007, "DD-PBE0": 0.008, "r²SCAN": 0.009, "PBEsol": 0.011, "PBEsol on the mesh": 0.011}, "spin_in_its_sphere_in_HSE06": {"s": 0.002, "p": 0.002, "d": 0.001}, "isotropic_a_MHz": {"HSE06": -19.6, "DD-PBE0": -20.5, "r²SCAN": -21.5, "PBEsol": -22.4, "PBEsol on the mesh": -21.5}, "axial_b_MHz": {"HSE06": -0.83, "DD-PBE0": -0.81, "r²SCAN": -0.85, "PBEsol": -0.78, "PBEsol on the mesh": -0.81}, "principal_values_in_HSE06_MHz": [-21.3, -19.0, -18.6], "axis_of_b_in_HSE06": "0.76 0.58 -0.29"}, {"nucleus": "¹³C", "count": 1, "place_Å": "0.00 1.04 2.37", "from_the_nearest_atom_with_the_most_spin_Å": 2.26, "neighbours": "3 Si at 1.84 to 1.86 Å and 1 V at 2.26 Å", "spin_on_each_atom": {"HSE06": 0.002, "DD-PBE0": 0.004, "r²SCAN": 0.006, "PBEsol": 0.006, "PBEsol on the mesh": 0.007}, "spin_in_its_sphere_in_HSE06": {"s": -0.003, "p": -0.009}, "isotropic_a_MHz": {"HSE06": -18.6, "DD-PBE0": -17.3, "r²SCAN": -12.9, "PBEsol": -16.3, "PBEsol on the mesh": -16.5}, "core's_part_of_a_in_HSE06_MHz": 1.34, "axial_b_MHz": {"HSE06": 0.74, "DD-PBE0": 0.83, "r²SCAN": 0.73, "PBEsol": 1.04, "PBEsol on the mesh": 1.17}, "principal_values_in_HSE06_MHz": [-19.7, -18.9, -17.1], "axis_of_b_in_HSE06": "1.00 0.00 0.00"}, {"nucleus": "¹³C", "count": 1, "place_Å": "0.00 1.14 -2.67", "from_the_nearest_atom_with_the_most_spin_Å": 2.85, "neighbours": "4 Si at 1.88 to 1.91 Å", "spin_on_each_atom": {"HSE06": -0.013, "DD-PBE0": -0.01, "r²SCAN": -0.01, "PBEsol": -0.004, "PBEsol on the mesh": -0.004}, "spin_in_its_sphere_in_HSE06": {"s": -0.002, "p": -0.006}, "isotropic_a_MHz": {"HSE06": -13.0, "DD-PBE0": -9.91, "r²SCAN": -11.2, "PBEsol": -5.61, "PBEsol on the mesh": -5.8}, "core's_part_of_a_in_HSE06_MHz": 0.94, "axial_b_MHz": {"HSE06": -0.8, "DD-PBE0": -0.61, "r²SCAN": -0.71, "PBEsol": -0.39, "PBEsol on the mesh": -0.4}, "principal_values_in_HSE06_MHz": [-14.6, -12.4, -12.1], "axis_of_b_in_HSE06": "0.00 0.75 -0.66"}, {"nucleus": "¹³C", "count": 2, "place_Å": "-1.63 2.00 -0.19", "from_the_nearest_atom_with_the_most_spin_Å": 2.12, "neighbours": "3 Si at 1.84 to 1.85 Å and 1 V at 2.12 Å", "spin_on_each_atom": {"HSE06": 0.002, "DD-PBE0": 0.004, "r²SCAN": 0.006, "PBEsol": 0.009, "PBEsol on the mesh": 0.008}, "spin_in_its_sphere_in_HSE06": {"s": -0.002, "p": -0.007}, "isotropic_a_MHz": {"HSE06": -12.2, "DD-PBE0": -10.8, "r²SCAN": -8.44, "PBEsol": -9.2, "PBEsol on the mesh": -8.99}, "core's_part_of_a_in_HSE06_MHz": 1.12, "axial_b_MHz": {"HSE06": 1.14, "DD-PBE0": 1.19, "r²SCAN": 1.2, "PBEsol": 1.39, "PBEsol on the mesh": 1.41}, "principal_values_in_HSE06_MHz": [-14.3, -12.3, -9.89]}], "agreement_between_methods": {"about": "Each is against HSE06. The overlap is 1 − Σ|s − s′|/Σ(|s| + |s′|) over all atoms, and is 1 where their spins are the same. The counts and the mean are over the shells above that have a principal value of 5 MHz or more in HSE06, and the mean is of the changes' sizes, in the principal value whose axis lies nearest to that of HSE06's largest.", "DD-PBE0": {"overlap_of_the_atoms'_spins": 0.93, "shells_with_the_same_sign_of_a": "8 of 8", "same_strongest_shell": true, "mean_change_in_the_largest_principal_value_percent": 13}, "r²SCAN": {"overlap_of_the_atoms'_spins": 0.94, "shells_with_the_same_sign_of_a": "8 of 8", "same_strongest_shell": true, "mean_change_in_the_largest_principal_value_percent": 18}, "PBEsol": {"overlap_of_the_atoms'_spins": 0.81, "shells_with_the_same_sign_of_a": "8 of 8", "same_strongest_shell": true, "mean_change_in_the_largest_principal_value_percent": 31}}, "host_crystal": {"space_group": "P6_3mc", "primitive_cell_Å": ["3.0779 0.0000 0.0000", "-1.5390 2.6655 0.0000", "0.0000 0.0000 10.0772"], "supercell_matrix": [[0, 4, 0], [2, -1, -1], [-5, -2, 0]], "nearest_image_Å": 12.3}, "run_times": ["a rough start in PBEsol or PBEsol+U, an HSE06 relaxation, and the couplings in HSE06 and then in the three other methods, and in PBEsol on a mesh, in VASP (159 atoms): 7,585 s on 16 vCPUs (AMD EPYC)."]}